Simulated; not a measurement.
{"property": "migration barrier of a dopant or an impurity", "host": "CdTe", "host_structure": "zinc-blende", "guest": "Cl", "defect": "interstitial Cl", "charge": -1, "unpaired_electrons": 0, "choice_of_charge": "A rough first look in r²SCAN tried the charges +1 and −1. This one was taken as the lowest of those over part of the gap. It needn't be the stable one at a given Fermi level.", "definition": "The highest point of the lowest path that was found on which the guest can travel without end in at least one direction, counted from the defect's lowest form (a form is a relaxed local minimum), at a fixed charge and spin. As for diffusion in equilibrium, the path needn't pass through that form, though a guest that starts there has to get out of it first. The guest may take a host atom's site while that atom stays beside it (within 3.3 Å for the lowest form, unless the path has a lower one, and about 4.7 Å on the way, or 0.3 Å more in the larger cell). It leaves out the energy to form the defect, and any trapping at others.", "method": "Plane-wave PAW DFT in our DFT code, on the host's r²SCAN lattice, with the supercell fixed and all atoms free. Forms were relaxed from many starts and joined by climbing-image elastic bands, in r²SCAN at 420 eV, in 64 sites with 2×2×2 k-points. The search then went on from its low forms and hops in 128 sites with one mean-value k-point. In all it took 43 relaxations and 17 bands in r²SCAN. r²SCAN's barrier is from single points on the deciding structures, at 520 eV with 2×2×2 k-points. HSE06's adds to each of those the change from r²SCAN to HSE06 in the 64-site cell, where both relaxed the forms and the bands. HSE06 had no search of its own. The barrier has no spin polarisation. Single points at 420 eV, with the searches' k-points, then tested the lowest form and the highest saddle against r²SCAN's triplet and, if that lay under 2.5 eV above, against a start with opposite spins. Warnings about magnetism can come from those. A charged cell has a uniform background, and no correction, which would nearly cancel in a barrier. There is no zero-point, thermal, spin–orbit or added dispersion term.", "known_errors": "Against measured barriers of interstitials, r²SCAN missed 13 in covalent semiconductors, mostly silicon, by 0.11 eV on average (at worst 0.75 too low); 5 of H, Li and He in TiO₂, SnO₂ and In₂O₃ by 0.42 eV on average (at worst 1.15 too low); and 10 loosely measured ones, most in nitrides, by 0.43 eV on average (at worst 1.15 too low). HSE06 did about as well. None was of a halogen or in HfO₂, ZrO₂ or Al₂O₃, and a measured barrier can include trapping or be along a harder direction. The search can miss a lower form or path. A second one, with other random starts and twice the effort, moved 3 of 97 barriers by over 0.1 eV. VASP, on the same structures, came within 0.02 eV of 18 r²SCAN barriers of closed-shell defects in hosts with a gap, on average, and 0.11 at worst.", "migration_barrier_eV": {"r2SCAN": 0.83, "HSE06": 0.81}, "r2SCAN_barrier_is_for_travel": "in all three dimensions", "directions": {"about": "These are r²SCAN's as relaxed, and those by extent count from form A. Directions and planes are in the conventional cell, and stand for their equivalents, which together may span more dimensions than one path does. All but the lowest had a lighter search, and so are upper bounds.", "r2SCAN_barriers_by_extent_of_travel_eV": {"in all three dimensions": 0.82}}, "path": {"about": "Structures and energies here are r²SCAN's as relaxed, before the final single points, and energies count from form A. A letter stands for all of a form's copies by symmetry, and a hop may be taken either way. Up to five of the lowest forms are listed, with those on the path. Other atoms than those named may lie well off their sites.", "forms": {"A": {"r2SCAN_energy_eV": 0.0, "is": "Cl between the sites. Nearest to the guest are 4 Cd at 2.72 to 2.74 Å."}, "B": {"r2SCAN_energy_eV": 0.81, "is": "Cl between the sites. Nearest to the guest are 3 Cd at 2.76 to 2.79 Å and 4 Te at 3.15 to 3.34 Å."}, "C": {"r2SCAN_energy_eV": 0.83, "is": "Cl between the sites. Nearest to the guest are 6 Cd at 2.98 to 3.21 Å and 4 Te at 3.16 to 3.18 Å."}}, "hops": [{"hop": 1, "between": ["A", "A"], "largest_moves": "Cl by 4.6 Å", "r2SCAN_energies_along_it_eV": [0.0, 0.4, 0.82, 0.82, 0.8, 0.4, 0.0], "is_the_highest": true}], "a_sequence_of_hops_that_repeats": [1], "at_the_highest_saddle": "Nearest to the guest are 6 Cd at 2.84 to 3.36 Å and 4 Te at 3.15 to 3.20 Å."}, "r2SCAN_as_relaxed_by_sites_in_the_supercell_eV": {"64": 0.83, "128": 0.82, "64, for the larger cell's form and saddle": 0.83}, "structures": {"about": "The cells are the host's r²SCAN ones. The atoms are those within 4.5 Å of the guest, in Å from it, as r²SCAN relaxed them. The saddle needn't lie beside the lowest form.", "space_group": "F-43m (216)", "conventional_cell_ang": [[6.557, 0.0, 0.0], [0.0, 6.557, 0.0], [0.0, 0.0, 6.557]], "supercell_ang": [[0.0, 13.115, 13.115], [13.115, 0.0, 13.115], [13.115, 13.115, 0.0]], "lowest_form": ["Cl 0.00 0.00 0.00", "Cd 1.57 -1.57 1.57", "Cd 1.58 1.57 -1.57", "Cd -1.58 -1.58 -1.58", "Cd -1.58 1.58 1.58", "Te -0.01 0.00 3.44", "Te 3.45 0.00 0.00", "Te 0.00 3.45 0.00", "Te -3.45 0.00 0.00", "Te 0.00 0.00 -3.45", "Te -0.01 -3.45 0.00"], "highest_saddle": ["Cl 0.00 0.00 0.00", "Cd 0.00 0.08 -2.84", "Cd 0.01 -2.95 0.14", "Cd 3.04 0.05 0.13", "Te 1.90 -1.82 -1.73", "Te -1.89 1.96 -1.62", "Te -1.84 -1.66 1.99", "Cd -3.18 0.15 0.19", "Te 1.70 1.88 1.95", "Cd -0.08 3.27 0.18", "Cd -0.07 0.11 3.36"]}, "warnings_in_any_run_including_those_set_aside": {"cutoff_below_recommended": "The cutoff of 420 eV is below the recommended 500 eV.", "neb_end_point": "The last end point is at least 0.014 eV higher than another geometry on the same side of the energy maximum, so the barrier from this end point is underestimated.", "lost_moment": "An atom or the cell lost its initial magnetic moment."}, "run_times": ["a first look at one charge, with several r²SCAN relaxations side by side, in our DFT code (65 atoms): 1,548 s on 16 vCPUs (AMD EPYC).", "a stretch of the search, which is many r²SCAN relaxations and elastic bands, in our DFT code, 3 runs (65 to 129 atoms): 3,719 to 6,502 s each on 16 vCPUs (AMD EPYC).", "r²SCAN single point, in our DFT code, 2 runs (65 atoms): 111 to 125 s each on 16 vCPUs (AMD EPYC).", "r²SCAN single point, at the higher cutoff and on the finer mesh, in our DFT code, 2 runs (129 atoms): 250 to 403 s each on 16 vCPUs (AMD EPYC).", "relaxations in r²SCAN and then in HSE06, in our DFT code (65 atoms): 758 s on 16 vCPUs (AMD EPYC).", "elastic bands in r²SCAN and then in HSE06, with their ends' relaxations, in our DFT code (65 atoms): 1,446 s on 32 vCPUs (AMD EPYC).", "HSE06 single point, in our DFT code (65 atoms): 661 s on 16 vCPUs (AMD EPYC).", "r²SCAN single points that test a closed shell against spin-polarised states, in our DFT code (129 atoms): 850 s on 16 vCPUs (AMD EPYC).", "r²SCAN and HSE06 single points that test a closed shell against spin-polarised states, in our DFT code, 2 runs (65 atoms): 4,240 to 4,295 s each on 16 vCPUs (AMD EPYC)."]}